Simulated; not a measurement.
{"formula": "LaHfPd2", "space_group": "R-3m", "property": "relaxed structure and formation energy", "method": {"name": "r²SCAN", "program": "dft", "known_error": "On alloys and other crystals with few anions or none in our tests, it missed measured formation enthalpies by 0.05 eV per atom and volumes by 1.5% on average. Its competing phases and elements may have used any of our builds. Put on one zero, their energies agreed within 0.13 meV per atom in nine of ten, but about one magnetic run in fifty ended in another state."}, "notes": ["A learned potential took the relaxation's first steps, and DFT finished it. No distortion of lower symmetry was looked for, except any that an order of spins or orbitals brings, so the crystal may be unstable against one.", "The values with spin–orbit coupling rest on a further run, with no atom moved. All the others leave it out.", "The hull is built from a list of measured and predicted phases of these elements, in the same method. Most of those were relaxed by a learned potential and then loosely by DFT, which in a few left the potential's cell as it was.", "In our tests the cohesive energies of 22 transition metals missed by 0.4 eV per atom on average, and a compound carries its elements' errors in proportion.", "The states at the Fermi level are averaged over about 0.1 eV.", "The formation energy is relative to double hcp La, hcp Hf and fcc Pd (ferromagnetic in r²SCAN, unlike the real metal; the moments lower that metal by about 10 meV per Pd atom).", "Our list of phases has no other structure of this formula, so none was compared."], "structure": {"cell": {"a": 4.591, "c": 15.106}, "sites": [["La", "3a", 0, 0, 0], ["Hf", "3b", 0, 0, 0.5], ["Pd", "6c", 0, 0, 0.2103]], "relaxed_in": "r²SCAN", "before_relaxation": {"source": "a calculated one from the Alexandria database", "space_group": "R-3m", "cell": {"a": 4.618, "c": 15.029}, "sites": [["La", "3a", 0, 0, 0], ["Hf", "3b", 0, 0, 0.5], ["Pd", "6c", 0, 0, 0.2112]]}}, "values": {"formation_energy_eV_per_atom": -0.652, "energy_above_hull_meV_per_atom": 112, "cohesive_energy_eV_per_atom": 5.28, "band_gap_eV": 0.0, "states_at_fermi_level_per_eV_per_atom": 0.75, "unenhanced_sommerfeld_coefficient_mJ_per_K2_per_mol_of_atoms": 1.77, "density_g_per_cm3": 9.58, "volume_Å3_per_atom": 22.97, "magnetic_order": "none", "formation_energy_with_spin_orbit_eV_per_atom": -0.654, "band_gap_with_spin_orbit_eV": 0.0, "states_at_fermi_level_with_spin_orbit_per_eV_per_atom": 0.76, "dimensions_of_bonding": 3, "is_polar": false, "nearest_neighbours_Å": {"Hf–Pd": 2.73, "La–Pd": 3.18}, "neighbours": {"La": "8 Pd (2 at 3.18 and 6 at 3.24 Å) and 6 Hf at 3.66 Å", "Hf": "6 Pd at 2.73 Å and 6 La at 3.66 Å [distorted icosahedron]", "Pd": "3 Hf at 2.73 Å, 3 Pd at 2.96 Å and 4 La (1 at 3.18 and 3 at 3.24 Å)"}, "lowest_mixture_of_other_formulas": [{"formula": "HfPd", "space_group": "Cmcm", "share_of_atoms": 0.5, "formation_energy_eV_per_atom": -0.684, "structure_is_from": "the Materials Project"}, {"formula": "LaPd", "space_group": "Cmcm", "share_of_atoms": 0.5, "formation_energy_eV_per_atom": -0.844, "structure_is_from": "the Materials Project"}], "energy_above_that_mixture_meV_per_atom": 112}, "notes_on_the_results": {"notes": ["No lower state came from starting with parallel or opposed spins."]}, "run_times": {"relaxation_and_ground_state": ["The learned potential PET-MAD, first guess at the structure, which DFT may not use (4 atoms): 13 s on 4 vCPUs (AMD EPYC).", "r²SCAN single point, 7 runs: from 7 s (4 atoms, 100 k-points, spin-polarised) to 34 s (8 atoms, 256 k-points, spin-polarised, light settings) on 4 vCPUs (Intel Xeon), summing to 87 s.", "r²SCAN single point, 2 runs (8 atoms, spin-polarised, light settings): 12 s (256 k-points) and 17 s (216 k-points) on 16 vCPUs (Intel Xeon).", "r²SCAN relaxation (4 atoms, 448 k-points, 6 steps): 21 s on 4 vCPUs (Intel Xeon).", "r²SCAN relaxation (4 atoms, 2,560 k-points, 5 steps): 8 s on 16 vCPUs (AMD EPYC).", "r²SCAN single point with band energies (4 atoms, 675 k-points, bands at 264 k-points): 17 s on 4 vCPUs (Intel Xeon).", "r²SCAN single point with density of states (4 atoms, 1,600 k-points): 22 s on 4 vCPUs (Intel Xeon).", "r²SCAN+SOC single point with density of states (4 atoms, 1,600 k-points): 23 s on 16 vCPUs (Intel Xeon).", "Together these used 27 vCPU-minutes."]}}